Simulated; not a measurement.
{"formula": "MgNiAs2O7", "space_group": "P2_1/c", "property": "altermagnetism and spin splitting", "method": {"name": "r²SCAN+U (U = 2.4 eV on Ni)", "program": "dft", "known_error": "Its classing of a given order agreed with a second analysis for all 137 antiferromagnets in our tests, so it is as sure as the calculated order and structure."}, "notes": ["The remaining notes are on the crystal's structure and ground state.", "In our tests on oxides of divalent Mn or Ni, the gap in r²SCAN with a U was mostly too narrow, by up to 1.8 eV.", "r²SCAN+U can choose the wrong magnetic order, or give one to a crystal that really has none."], "values": {"is_altermagnet": false, "largest_spin_moment_within_a_sphere_μB": 1.7, "best_other_order_less_best_altermagnet_meV_per_magnetic_atom": -0.6}, "structure": {"cell": {"a": 7.17, "b": 8.498, "c": 9.542, "beta": 114.28}, "sites": [["Mg", "4e", 0.234, 0.0686, 0.1115], ["Ni", "4e", 0.3105, 0.0648, 0.6784], ["As", "4e", 0.0501, 0.7346, 0.7357], ["As", "4e", 0.474, 0.7234, 0.037], ["O", "4e", 0.0187, 0.5941, 0.6054], ["O", "4e", 0.1486, 0.2456, 0.7143], ["O", "4e", 0.117, 0.5931, 0.1917], ["O", "4e", 0.2371, 0.6596, 0.9064], ["O", "4e", 0.3697, 0.239, 0.5537], ["O", "4e", 0.4498, 0.6029, 0.6121], ["O", "4e", 0.4757, 0.0749, 0.3376]], "relaxed_in": "r²SCAN+U (U = 2.4 eV on Ni)", "starting_structure": "a calculated one from the Materials Project"}, "ground_state": {"method": "r²SCAN+U", "program": "dft", "energy_above_hull_meV_per_atom": 14, "magnetic_order": "antiferromagnetic"}, "notes_on_the_results": {"notes": ["In the calculated order, spins are opposed in all of the Ni–Ni pairs at 4.49 Å and in all at 4.92 Å. The real crystal's pattern can be another.", "It isn't an altermagnet, since an inversion takes one spin's atoms to the other's, which makes the two spins' bands the same at every k-point. Of the orders that were searched, the best altermagnet lies 0.6 meV per Ni higher. That compares the best order of each sort on the structure and k-points of the search's rougher runs, and so leaves out what each gains by relaxing."]}}